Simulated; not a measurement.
{"formula": "LaPt2Ga", "space_group": "Pnma", "property": "plasma frequency and Fermi velocity", "method": {"name": "r²SCAN", "program": "The DFT code and BoltzTraP2 26.3.1", "known_error": "In our tests on 28 metals, its plasma frequencies missed the measured ones by 13% in the median and were mostly too high, most of all in the magnets Fe and FeSn, at 1.7 and 2.6 times the measured."}, "notes": ["BoltzTraP2 interpolated the bands from 777 irreducible k-points. The sums over the Fermi surface are at 300 K, without spin–orbit coupling. The plasma frequency is Drude's, unscreened. All electrons are taken to have one mean free path λ, which isn't calculated. Correlations that make electrons heavier are left out."], "values": {"plasma_frequency_eV": 2.95, "rms_fermi_velocity_1e5_m_per_s": 4.23, "resistivity_times_mean_free_path_1e-16_ohm_m2": 25.7, "lowest_plasma_frequency_eV": 2.44, "highest_plasma_frequency_eV": 3.51, "resistivity_times_mean_free_path_along_best_axis_1e-16_ohm_m2": 18.1, "resistivity_times_mean_free_path_along_worst_axis_1e-16_ohm_m2": 37.6}, "structure": {"cell": {"a": 7.57, "b": 7.048, "c": 5.949}, "sites": [["La", "4c", 0.0275, 0.25, 0.1513], ["Pt", "8d", 0.1773, 0.0532, 0.5844], ["Ga", "4c", 0.375, 0.25, 0.8505]], "relaxed_in": "r²SCAN", "starting_structure": "a calculated one from the Alexandria database"}, "ground_state": {"method": "r²SCAN", "program": "dft", "energy_above_hull_meV_per_atom": 14, "magnetic_order": "none"}, "notes_on_the_results": {"notes": ["The plasma frequency is 3.51 eV along b, 2.79 along c and 2.44 along a, with a root mean square of 2.95. On their own k-mesh, these sums have 0.37 states per eV and atom at the Fermi level.", "The resistivity times λ is 18.1 × 10⁻¹⁶ Ω m² along b, 28.5 along c and 37.6 along a, with a harmonic mean of 25.7.", "The remaining notes are on the crystal's structure and ground state.", "The crystal lies 14 meV per atom above another structure of this formula, one from Alexandria in space group Pnma too but with its atoms arranged differently."]}, "run_times": {"this_property": ["r²SCAN single point with band energies, 7 runs (16 atoms, 160 k-points): from 25 s (bands at 54 k-points) to 79 s (bands at 777 k-points) on 16 vCPUs (Intel Xeon), summing to 6.2 min.", "BoltzTraP2, band interpolation and Boltzmann transport, 4 runs (16 atoms): from 2 s (7 bands, 54 irreducible k-points) to 6 s (8 bands, 777 irreducible k-points) on 4 vCPUs (AMD EPYC), summing to 14 s.", "Together these used 1.7 vCPU-hours."]}}